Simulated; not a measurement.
{"formula": "ReBe2", "space_group": "P6_3/mmc", "property": "orbital make-up of the electronic states", "method": {"name": "r²SCAN, with Löwdin's projections of the states", "program": "our DFT code", "known_error": "In our tests on 61 crystals, our DFT code and VASP agreed within 0.05 eV on a centre and 1 point on a share nine times in ten, but another choice of orbitals often changes a share by 10 to 60% of itself, and typically moves a centre by 0.1 eV, or by 0.3 for an early metal's d and 0.7 for a metal's p."}, "notes": ["Our DFT code projects the states on free atoms' orbitals, made orthogonal by Löwdin's method, and our own script averages over energy, so counts and shares are approximate.", "A shell's centre is the mean energy of the middle 80% of its filled states, over all its element's atoms, and its marks are the means around their 10% and 90% points. Its count includes its share of the bonds, so a formally empty shell has one too.", "Energies are from the Fermi level, and states are counted down to −12 eV. A shell may have gaps between its marks, so its centre is a mean and needn't be a level. Weight in a distant band can pull a mark far out, and the centre too.", "Densities of states are of both spins, and are converged to about 5%, except beside narrow peaks and in dips. Those at the Fermi level are averaged over about 0.1 eV, so beside a steep edge they take in its tail.", "The rest of the states lies in shells that aren't named, such as most elements' outer s, or in no orbital, as between the atoms. Most metals' empty p shells aren't projected on, so their neighbours' counts and shares take in part of that weight.", "These states are calculated without spin–orbit coupling, which would split Re 5d."], "structure": {"cell": {"a": 4.355, "c": 7.112}, "sites": [["Re", "4f", "1/3", "2/3", 0.0621], ["Be", "2a", 0, 0, 0], ["Be", "6h", 0.831, 0.662, 0.25]], "relaxed_in": "r²SCAN", "starting_structure": "a calculated one from the Materials Project"}, "values": {"filled_shells": {"Re 5d": {"electrons_per_atom": 5.8, "centre_eV": -3.75, "lower_mark_eV": -6.5, "upper_mark_eV": -1.1}}, "states_at_the_fermi_level_per_eV_per_atom": 0.33, "mean_states_per_eV_per_atom_in_ranges_from_the_fermi_level": {"−1.5 to 0 eV": 0.25, "−0.3 to 0 eV": 0.29, "0 to 0.3 eV": 0.32, "0 to 1.5 eV": 0.4}, "shares_at_the_fermi_level_percent": {"Re 5d": 75, "the rest": 25}, "states_at_the_fermi_level_per_eV_per_atom_of_its_element": {"Re 5d": 0.73}}, "ground_state": {"method": "r²SCAN", "program": "our DFT code", "energy_above_hull_meV_per_atom": 0, "magnetic_order": "none"}, "notes_on_the_results": {"notes": ["Within 1.5 eV of the Fermi level the density of states, per eV and atom and averaged over about 0.1 eV, is highest (0.50) at the upper end of that range. Within 1.5 eV of the Fermi level it is lowest (0.18) at −1.15 eV."]}, "run_times": {"this_property": ["Our DFT code, r²SCAN single point with density of states (12 atoms, 500 k-points, 2,601-point k-mesh for the density of states): 6 s on 16 vCPUs (AMD EPYC)."]}}